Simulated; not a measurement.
{"formula": "K2GeF6", "space_group": "P-3m1", "property": "spin–orbit splittings at the band edges", "method": {"name": "r²SCAN with spin–orbit coupling", "program": "dft", "known_error": "In our tests on 11 semiconductors with no atom heavier than tellurium, r²SCAN's split-off energies were typically 5% under the measured ones (in Carrier and Wei, arXiv:cond-mat/0403409), while its gaps are usually too narrow, and its spin splittings have had only one test against measurement (Sakano et al., arXiv:1205.3005)."}, "notes": ["The bands, and so the gap, were made self-consistent with spin–orbit coupling, with no atom moved.", "The crystal has an inversion, which with time reversal keeps every level twofold, so no band's spins are split.", "Coordinates of k are in the reciprocal axes of the conventional cell.", "The remaining notes are on the crystal's structure and ground state.", "The gap of a halide in r²SCAN is typically 25 to 35% too narrow, by our tests."], "structure": {"cell": {"a": 5.61, "c": 4.614}, "sites": [["K", "2d", "1/3", "2/3", 0.2991], ["Ge", "1a", 0, 0, 0], ["F", "6i", 0.1539, 0.8461, 0.7805]], "relaxed_in": "r²SCAN", "starting_structure": "a measured one from the Crystallography Open Database"}, "values": {"r²SCAN_gap_without_the_coupling_eV": 7.27, "r²SCAN_gap_with_the_coupling_eV": 7.27, "valence_top_at": "near k = (0, 0, 0.33)", "conduction_bottom_at": "Γ", "valence_spin_splitting_meV": 0, "valence_spin_splitting_coefficient_α_eV_Å": 0, "conduction_spin_splitting_meV": 0, "conduction_spin_splitting_coefficient_α_eV_Å": 0}, "ground_state": {"method": "r²SCAN", "program": "dft", "energy_above_hull_meV_per_atom": 0, "magnetic_order": "none"}, "notes_on_the_results": {"notes": ["Without the coupling, neither edge is a threefold level that lies clear of the other bands, so no split-off energy is given."]}, "run_times": {"this_property": ["r²SCAN+SOC single point with band energies (9 atoms, 80 k-points, with a search for the band edges over many further k-points): 5 s on 16 vCPUs (AMD EPYC)."]}}